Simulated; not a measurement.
{"material": "rock-salt SrO with 1 Be for Sr in 16 formula units, stress-free", "wanted": "its permittivity, soft modes and gap, as a capacitor's dielectric", "series": ["rock-salt MO with 1 Be for M in 16 formula units, stress-free: M changes", "rock-salt SrO with n times 1 Be for Sr, with its cations in a quasi-random order, stress-free: the share changes", "rock-salt SrO with 1 M for Sr in 16 formula units, stress-free: M changes"], "method": "Plane-wave PAW DFT in VASP 6.6.1 (a patched build, r10), at 0 K and without spin, in a neutral periodic cell, Sr₁₅BeO₁₆. It has a cutoff of 600 eV, mostly the GW potentials, a correction for Pulay stress, and 16 k-points, moved a quarter of a step off Γ. The learned potential PET-MAD searched for distortions from 34 shaken starts, and PBEsol relaxed its lowest minimum. Each functional relaxed the atoms and the lattice itself, and went on downhill wherever a vibration at Γ was unstable, alone or with a strain, whose stiffness was taken from the learned potential. So only distortions with this cell's period were tried. Force constants are by central differences: along all 93 directions in PBEsol, and along the soft and polar ones (8 in r²SCAN+rVV10 and 8 in the LDA) in the others, with PBEsol's between the rest. Optical permittivities and Born charges are by perturbation theory, which VASP doesn't have for meta-GGAs. So each permittivity that is labelled r²SCAN+rVV10 has that functional's structure and forces, but PBEsol's optical part and Born charges on that structure. For fields of 1 MV/cm, the atoms are relaxed at fixed strain under the field's forces on their zero-field Born charges, with the symmetry that the field leaves. Gaps are on a finer mesh through Γ. A hybrid's is for the r²SCAN+rVV10 structure, as PBEsol's gap there plus the hybrid's change from it on a coarse mesh. The dielectric-dependent hybrid is PBE0 with its share of exact exchange set to 1 over PBEsol's mean optical permittivity there.", "definitions": "Permittivities are relative and at fixed strain, for one domain with classical ions at 0 K, and have no part from moving walls, hopping defects or carriers. a, b and c are the conventional axes of the ideal rock-salt structure, as this cell deforms them. Where it shears them, values along a, b and c are along the three perpendicular directions that lie nearest to them. A mean is a third of the trace. A numerical range is for every force constant being 0.1 eV/Å² stiffer or softer, and a permittivity is given as over a value where a direction that carries a dipole is too flat to resolve. The permittivity between two fields is the change in electric displacement over the change in field, each applied to the relaxed cell. An axis's soft mode is the lowest transverse vibration that gives at least a tenth of the ions' permittivity along it, or else the one that gives most. Where several give about a tenth, a slight change in the forces can change which that is. A negative frequency is an imaginary one. A polar distortion is one that allows a polarisation which the ions on their ideal sites wouldn't, and may be only a dopant's off-centring. Shifts are from the nearest ideal sites, less the anions' mean shift. Their polarisation has no part from the electrons, and includes that of the atoms that move around a dopant or vacancy, which isn't ferroelectricity. Space groups hold within 0.012 Å, and coordinations are Hoppe's effective ones. A cell's framework is the bonds of the cations on Sr's sites, up to 1.3 times each one's mean length. The cell counts as its phase while it keeps most of the ideal framework's bonds, gains few others, and keeps roughly its shape, so it may be tilted, distorted, or rebuilt around a dopant.", "known_errors": ["Against measurements, where the first method is judged by marks that were set beforehand. In these checks alone, a cell with any polar distortion counts as having a 1/ε of 0, since none of the measured crystals is ferroelectric.", "1/ε of rock-salt oxides at room temperature, in r²SCAN+rVV10, PBEsol and the LDA: 4 values are off by a mean 20%, 32% and 29%, or with signs −18%, −32% and −27% (mark 20%). That passes.", "1/ε between undoped oxides or their axes, in r²SCAN+rVV10, PBEsol and the LDA: 20 changes are off by 23%, 24% and 26% of their mean size (mark 50%); the sign is right in 20, 20 and 20 of 20 (mark 80%). That passes. Scored again afterwards, with each polar cell's own permittivity: 20 changes are off by 24%, 26% and 26% of their mean size; the sign is right in 20, 19 and 20 of 20.", "1/ε with doping or alloying, in rutile, perovskites and MgO, where Al in rutile has only a sign, in r²SCAN+rVV10, PBEsol and the LDA: 7 changes are off by 132%, 122% and 136% of their mean size (mark 50%); the sign is right in 8, 5 and 7 of 10 (mark 80%). That misses. Scored again afterwards, with each polar cell's own permittivity: 7 changes are off by 62%, 72% and 63% of their mean size; the sign is right in 8, 6 and 7 of 10.", "The permittivity in a field has no check against measurements for such oxides.", "Undoped oxides' soft modes at room temperature, in r²SCAN+rVV10, PBEsol and the LDA: 11 values are off by a mean 17%, 27% and 15%, or with signs −14%, −27% and −9% (mark 15%). That misses.", "Undoped oxides' lattice constants at room temperature, in r²SCAN+rVV10, PBEsol and the LDA: 12 values are off by a mean 0.2%, 0.3% and 1.2%, or with signs −0.2%, −0.3% and −1.2% (mark 0.5%). That passes.", "Undoped oxides' optical permittivity, which for the first method is PBEsol's on its structure, in r²SCAN+rVV10, PBEsol and the LDA: 7 values are off by a mean 15%, 16% and 15%, or with signs 15%, 16% and 15% (mark 10%). That misses.", "Undoped oxides' gaps, mostly optical ones, in HSE06, the dielectric-dependent hybrid, r²SCAN+rVV10, PBEsol and the LDA: 18 values are off by a mean 8%, 6%, 29%, 42% and 40%, or with signs −2.6%, 3.0%, −29%, −42% and −40% (mark 10%); 11 changes are off by 38%, 20%, 38%, 48% and 43% of their mean size (mark 50%); the sign is right in 10, 11, 10, 9 and 10 of 11 (mark 80%). That passes.", "A finer k-mesh moved a soft mode's force constant by up to 0.1 eV/Å² in rutile, anatase and SrTiO₃, which is about 3% of a permittivity of 100, and 30% of one of 1,000. Equivalent axes can differ by as much. Four cases were repeated whole on finer meshes, which moved their gaps by under 1%.", "In the first 63 repeats in Quantum ESPRESSO, with other potentials, PBEsol's 1/ε differed by a median 3%. Soft crystals differed more: KTaO₃'s permittivity was about 330 here and 2,500 there, and BaO's 109 and 75.", "A doped cell is one arrangement, and not an average over them. So the arrangement, and the cell's shape, can decide the sign of a change, and of a trend with the share.", "The learned potential slightly favours polar forms. Of the first 135 cells that were searched again from another seed, two ended lower, by 1 and 4 meV per formula unit. "], "static_permittivity_along_a_b_c": {"r²SCAN+rVV10": [15.5, 15.5, 15.5], "PBEsol": [17.6, 17.6, 17.6], "LDA": [16.5, 16.5, 16.5]}, "mean_static_permittivity": {"r²SCAN+rVV10": 15.5, "PBEsol": 17.6, "LDA": 16.5}, "principal_static_permittivities": {"r²SCAN+rVV10": [15.0, 15.7, 15.7], "PBEsol": [17.0, 17.9, 17.9], "LDA": [16.0, 16.7, 16.7]}, "optical_permittivity_along_a_b_c": {"PBEsol on the r²SCAN+rVV10 structure": [3.79, 3.79, 3.79], "PBEsol": [3.79, 3.79, 3.79], "LDA": [3.81, 3.81, 3.81]}, "along c (the most polarisable axis in PBEsol)": {"static_permittivity's_numerical_range": {"r²SCAN+rVV10": [15.2, 15.8], "PBEsol": [17.2, 18.0], "LDA": [16.2, 16.8]}, "permittivity_between_fields_of_±1_MV_per_cm": {"r²SCAN+rVV10": 15.5, "PBEsol": 17.6, "LDA": 16.5}, "polarisation_gained_in_each_field_uC_per_cm2": {"r²SCAN+rVV10": [1.28, 1.28], "PBEsol": [1.47, 1.47], "LDA": [1.37, 1.37]}, "energy_stored_in_each_field_J_per_cm3": {"r²SCAN+rVV10": [0.64, 0.64], "PBEsol": [0.74, 0.74], "LDA": [0.68, 0.69]}}, "soft_mode_along_a_b_c_per_cm": {"r²SCAN+rVV10": [218, 218, 218], "PBEsol": [207, 207, 207], "LDA": [218, 218, 218]}, "its_share_of_the_ions'_permittivity": {"r²SCAN+rVV10": [0.31, 0.31, 0.31], "PBEsol": [0.34, 0.34, 0.34], "LDA": [0.33, 0.33, 0.33]}, "the_cell's_lowest_and_highest_optical_vibration_per_cm": {"PBEsol": [82, 737]}, "gap_eV": {"r²SCAN+rVV10": 3.87, "PBEsol": 3.33, "LDA": 3.24, "HSE06": 4.95, "dielectric-dependent hybrid": 5.81}, "dielectric-dependent_hybrid's_share_of_exact_exchange": 0.264, "space_group": {"r²SCAN+rVV10": "R3m, with a polar distortion", "PBEsol": "R3m, with a polar distortion", "LDA": "R3m, with a polar distortion"}, "a_b_c_A": {"r²SCAN+rVV10": [5.115, 5.115, 5.115], "PBEsol": [5.1, 5.1, 5.1], "LDA": [5.042, 5.042, 5.042]}, "angles_deg": {"r²SCAN+rVV10": [90.8, 89.2, 90.8], "PBEsol": [90.8, 89.2, 90.8], "LDA": [90.8, 89.2, 90.8]}, "volume_per_formula_unit_A3": {"r²SCAN+rVV10": 33.44, "PBEsol": 33.16, "LDA": 32.04}, "mean_polar_shift_of_Sr_along_a_b_c_A": {"r²SCAN+rVV10": [-0.04, 0.04, -0.04], "PBEsol": [-0.039, 0.039, -0.039], "LDA": [-0.039, 0.039, -0.039]}, "polarisation_of_the_ions'_shifts_by_formal_charges_uC_per_cm2": {"r²SCAN+rVV10": 13.3, "PBEsol": 13.4, "LDA": 13.7}, "what_explains_them_in_r²SCAN+rVV10": {"by_element": {"Sr": {"mean_bond_A": 2.552, "shortest_bond_A": 2.348, "coordination": 5.8, "largest_shift_A": 0.16, "mean_PBEsol_born_charge_along_a_b_c_e": [2.43, 2.43, 2.43]}, "Be": {"mean_bond_A": 1.622, "shortest_bond_A": 1.622, "coordination": 3.0, "largest_shift_A": 1.2, "mean_PBEsol_born_charge_along_a_b_c_e": [1.64, 1.64, 1.64]}, "O": {"largest_shift_A": 0.47, "mean_PBEsol_born_charge_along_a_b_c_e": [-2.38, -2.38, -2.38]}}, "framework's_bonds": {"ideal": 96, "lost": 3, "new": 0}, "valence_edge": {"over_the_mean_potential_at_the_oxygen_cores_eV": 121.0, "elements'_shares": {"O": 0.92, "Sr": 0.08}}, "conduction_edge": {"over_the_mean_potential_at_the_oxygen_cores_eV": 124.87, "elements'_shares": {"Sr": 0.93, "O": 0.06}}}, "changes": {"from": "rock-salt SrO, stress-free", "1000 over the mean static permittivity": {"r²SCAN+rVV10": 5.8, "PBEsol": 6.0, "LDA": 6.6, "methods_agree_on_the_sign": "yes"}, "the permittivity between fields of ±1 MV/cm along the most polarisable axis": {"r²SCAN+rVV10": -1.4, "PBEsol": -2.0, "LDA": -2.2, "methods_agree_on_the_sign": "yes"}, "the gap, in eV": {"r²SCAN+rVV10": 0.12, "PBEsol": 0.14, "LDA": 0.13, "HSE06": 0.14, "dielectric-dependent hybrid": 0.19, "methods_agree_on_the_sign": "yes"}}, "r²SCAN+rVV10_structure": {"cell_A": [[5.115, 5.04, 5.115], [5.04, 5.115, -5.115], [-5.189, 5.189, -5.189]], "fractional_positions": {"Sr": "0.2500 0.0047 0.7553; 0.9924 0.2500 0.2560; 0.0004 0.0126 0.9901; 0.0126 0.7369 0.7528; 0.0047 0.4953 0.5100; 0.4953 0.2500 0.7553; 0.2500 0.5076 0.2560; 0.2500 0.7578 0.4931; 0.5076 0.9924 0.5136; 0.7369 0.0004 0.2397; 0.7422 0.2500 0.4931; 0.7631 0.4874 0.7528; 0.4996 0.7631 0.2397; 0.4874 0.4996 0.9901; 0.7578 0.7422 0.0009", "Be": "0.2500 0.2500 0.1255", "O": "0.9945 0.9992 0.4937; 0.9747 0.2500 0.7198; 0.0566 0.4434 0.0241; 0.5253 0.9747 0.9950; 0.2500 0.0566 0.2175; 0.5008 0.5055 0.4937; 0.9992 0.7563 0.2429; 0.2500 0.5253 0.7198; 0.2500 0.2500 0.5017; 0.4434 0.2500 0.2175; 0.7563 0.9945 0.7492; 0.5055 0.7437 0.7492; 0.2500 0.7517 0.0024; 0.7437 0.5008 0.2429; 0.7483 0.2500 0.0024; 0.7517 0.7483 0.5041"}}, "run_times": ["a search with the learned potential PET-MAD, 4 runs (8 to 32 atoms): 34 to 142 s each on 16 vCPUs (AMD EPYC).", "PBEsol relaxation in VASP, 4 runs (32 atoms): 126 to 568 s each on 32 vCPUs (AMD EPYC, Intel Xeon).", "PBEsol forces on displaced atoms in VASP, 3 runs (32 atoms): 1,745 to 2,240 s each on 32 vCPUs (AMD EPYC).", "r²SCAN+rVV10 relaxation in VASP, 2 runs (32 atoms): 937 to 1,429 s each on 32 vCPUs (AMD EPYC).", "PBEsol permittivity and Born charges by perturbation theory in VASP, 2 runs (32 atoms): 2,027 to 2,125 s each on 32 vCPUs (AMD EPYC).", "r²SCAN+rVV10 forces on displaced atoms in VASP, 2 runs (32 atoms): 1,232 to 1,366 s each on 32 vCPUs (AMD EPYC, Intel Xeon).", "r²SCAN+rVV10 relaxation under constant forces in VASP, 2 runs (32 atoms): 1,331 to 1,751 s each on 32 vCPUs (AMD EPYC).", "r²SCAN+rVV10 levels on a fine mesh in VASP (32 atoms): 756 s on 32 vCPUs (AMD EPYC).", "PBEsol relaxation under constant forces in VASP, 2 runs (32 atoms): 283 to 480 s each on 32 vCPUs (AMD EPYC, Intel Xeon).", "PBEsol levels on a fine mesh in VASP, 3 runs (32 atoms): 328 to 495 s each on 32 vCPUs (AMD EPYC, Intel Xeon).", "LDA relaxation in VASP, 2 runs (32 atoms): 226 to 721 s each on 32 vCPUs (AMD EPYC, Intel Xeon).", "LDA forces on displaced atoms in VASP (32 atoms): 903 s on 32 vCPUs (AMD EPYC).", "LDA permittivity and Born charges by perturbation theory in VASP (32 atoms): 2,602 s on 32 vCPUs (Intel Xeon).", "LDA relaxation under constant forces in VASP, 2 runs (32 atoms): 362 to 409 s each on 32 vCPUs (AMD EPYC).", "LDA levels on a fine mesh in VASP (32 atoms): 307 s on 32 vCPUs (Intel Xeon).", "HSE06 single point in VASP, 4 runs (8 to 32 atoms): 30 to 1,975 s each on 32 vCPUs (AMD EPYC, Intel Xeon).", "dielectric-dependent hybrid single point in VASP (32 atoms): 2,332 s on 32 vCPUs (AMD EPYC).", "PBEsol relaxation in VASP, 4 runs (8 to 16 atoms): 9 to 211 s each on 16 vCPUs (AMD EPYC).", "PBEsol forces on displaced atoms in VASP (16 atoms): 356 s on 16 vCPUs (AMD EPYC).", "r²SCAN+rVV10 relaxation in VASP, 2 runs (8 to 16 atoms): 57 to 925 s each on 16 vCPUs (AMD EPYC, Intel Xeon).", "PBEsol permittivity and Born charges by perturbation theory in VASP (16 atoms): 752 s on 16 vCPUs (AMD EPYC).", "r²SCAN+rVV10 forces on displaced atoms in VASP (16 atoms): 888 s on 16 vCPUs (AMD EPYC).", "LDA relaxation in VASP, 2 runs (8 to 16 atoms): 5 to 299 s each on 16 vCPUs (AMD EPYC, Intel Xeon).", "LDA forces on displaced atoms in VASP (16 atoms): 158 s on 16 vCPUs (Intel Xeon).", "PBEsol levels on a fine mesh in VASP, 2 runs (8 to 16 atoms): 25 to 141 s each on 16 vCPUs (AMD EPYC, Intel Xeon)."]}